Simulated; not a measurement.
{"formula": "AlP", "space_group": "F-43m", "property": "the band gap as a Kohn–Sham gap plus an explicit derivative discontinuity", "method": {"name": "the GLLB-SC potential, starting from the crystal as relaxed in r²SCAN", "program": "GPAW 26.7.0", "run_in": "GLLB-SC", "in_general": "Kuisma and colleagues' potential (2010) models exact exchange, and jumps when an electron is added. It runs self-consistently on the ground state's structure, in any antiferromagnetic order, without spin–orbit coupling. Against measured gaps (Tran and Blaha's list, 2017), at measured cells, ours err by 0.35 eV without bias for 29 common s–p semiconductors. They average 0.8 eV too high for 19 wide-gap insulators, and 0.9 too low for four copper(I) compounds. GPAW gives the levels and the discontinuity, and our own scripts find the band edges. Any check in JDFTx uses pseudopotentials from an atomic solver of our own, since it can't read GPAW's files."}, "values": {"band_gap_in_GLLB-SC_in_eV": 2.79, "excess_of_the_least_direct_gap_over_the_band_gap_in_GLLB-SC_in_eV": 1.92}, "structure": {"cell": {"a": 5.479}, "sites": [["Al", "4a", 0, 0, 0], ["P", "4c", 0.25, 0.25, 0.25]], "relaxed_in": "r²SCAN", "starting_structure": "a measured one from the Crystallography Open Database"}, "notes_on_the_results": {"notes": ["Band gap in GLLB-SC, by GPAW, on the structure that r²SCAN gave: 2.79 eV, indirect, from Γ to X. The least direct gap is 4.71 eV, at Γ.", "The Kohn–Sham levels lie 1.87 eV apart, and the derivative discontinuity raises the empty ones by 0.92 eV.", "Band gap in r²SCAN itself, by our DFT code in the ground state: 1.93 eV, indirect, from Γ to X."]}, "run_times": {"this_calculation": ["GPAW, GLLB-SC ground state and band-edge search (2 atoms, 6×6×6 k-mesh): 21 s on 16 vCPUs (AMD EPYC)."]}}